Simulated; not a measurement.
{"formula": "Sr2VF7", "space_group": "P2_1/c", "property": "electric field gradients and quadrupole couplings", "method": {"name": "r²SCAN+U (U = 1 eV on V)", "program": "dft", "known_error": "In our tests on 74 crystals, none a known magnet or with a U, 83 quadrupole couplings lay typically 10% from the measured ones, but small ones can be far off, and in four salts with nearly degenerate d orbitals Fe's Mössbauer splittings were mostly 1.6 to 3 times too large."}, "notes": ["The gradients are for atoms at rest. Vzz is the tensor's principal value of largest size. A coupling is the size of eQVzz/h, for the isotope's tabulated quadrupole moment Q (Stone, IAEA, INDC(NDS)-0833, 2021). A site's number counts its element's sites in the structure's order.", "The gradients are those of the magnetic state, whose order, uneven filling of the orbitals or slight distortion can give a site a gradient or an asymmetry that the structure's symmetry forbids. Where it makes a site's atoms differ, the largest is given. An NQR line leaves out the hyperfine field of that order, which would split it.", "The remaining notes are on the crystal's structure and ground state.", "In our tests on five chlorides and bromides, the gap in r²SCAN with a U was up to 1.5 eV too narrow. We have tested no fluoride, whose gap may be several eV too narrow.", "r²SCAN+U can choose the wrong magnetic order, or give one to a crystal that really has none."], "caution": "Some of these results are doubtful; see the notes after them.", "structure": {"cell": {"a": 5.375, "b": 12.08, "c": 8.149, "beta": 90.5}, "sites": [["Sr", "4e", 0.2368, 0.0609, 0.3206], ["Sr", "4e", 0.2353, 0.7187, 0.4499], ["V", "4e", 0.2815, 0.126, 0.7807], ["F", "4e", 0.0215, 0.1056, 0.594], ["F", "4e", 0.0223, 0.248, 0.3009], ["F", "4e", 0.1935, 0.1311, 0.0174], ["F", "4e", 0.2071, 0.5363, 0.2831], ["F", "4e", 0.4002, 0.5739, 0.6274], ["F", "4e", 0.4854, 0.2328, 0.2928], ["F", "4e", 0.4877, 0.1062, 0.5765]], "relaxed_in": "r²SCAN+U (U = 1 eV on V)", "starting_structure": "a guess, made by putting other elements into another crystal's structure, and relaxing or resizing it with learned potentials"}, "values": {"sites": {"Sr1": {"Vzz_1e21_V_per_m2": -3.64, "asymmetry": 0.56, "isotope": "87Sr", "quadrupole_coupling_size_MHz": 26.9, "highest_NQR_line_MHz": 4.36}, "Sr2": {"Vzz_1e21_V_per_m2": -4.0, "asymmetry": 0.26, "isotope": "87Sr", "quadrupole_coupling_size_MHz": 29.5, "highest_NQR_line_MHz": 4.89}, "V": {"Vzz_1e21_V_per_m2": -4.43, "asymmetry": 0.78, "Vzz_axis": "at 90° to its shortest bond (to F)", "isotope": "51V", "quadrupole_coupling_size_MHz": 5.56, "highest_NQR_line_MHz": 1.12}, "F1": {"Vzz_1e21_V_per_m2": 6.08, "asymmetry": 0.25}, "F2": {"Vzz_1e21_V_per_m2": 6.19, "asymmetry": 0.25}, "F3": {"Vzz_1e21_V_per_m2": 7.29, "asymmetry": 0.51}, "F4": {"Vzz_1e21_V_per_m2": 6.7, "asymmetry": 0.53}, "F5": {"Vzz_1e21_V_per_m2": 6.82, "asymmetry": 0.85}, "F6": {"Vzz_1e21_V_per_m2": 5.43, "asymmetry": 0.37}, "F7": {"Vzz_1e21_V_per_m2": 5.41, "asymmetry": 0.35}}}, "ground_state": {"method": "r²SCAN+U", "program": "dft", "energy_above_hull_meV_per_atom": 0, "magnetic_order": "ferromagnetic", "kind_of_order_is_decided_in_this_method": false}, "notes_on_the_results": {"notes": ["By Löwdin's projections, V's d orbitals hold 3.06 electrons, and dxy + dx²−y² − (dxz + dyz)/2 − dz² is −0.35, with z along the axis of Vzz. These counts move charge from anions to cations, so they compare only between sites with like neighbours, and to about 0.03 electron. A positive imbalance makes Vzz more positive, but uneven p orbitals, which aren't counted, often outweigh it.", "Where the asymmetry is near 1, Vzz's sign and axis say little.", "The remaining notes are on the crystal's structure and ground state.", "The magnetic order is undecided, since the lowest states are too close to rank with confidence.", "The gap depends on the order: in r²SCAN+U and on the same k-points, another state, with opposed spins and no net moment, has a gap that is 0.08 eV wider.", "The electrons with a U may settle in several states, and this is the lowest that a search found in this cell."]}, "run_times": {"this_property": ["r²SCAN+U single point with electric field gradients (40 atoms, 84 k-points, spin-polarised): 85 s on 16 vCPUs (AMD EPYC).", "r²SCAN+U single point (40 atoms, 84 k-points, spin-polarised): 95 s on 16 vCPUs (AMD EPYC).", "Together these used 48 vCPU-minutes."]}}